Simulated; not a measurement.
{"formula": "TiSnTe3", "space_group": "Pnma", "property": "Bader charges", "method": {"name": "r²SCAN+rVV10, with Bader's analysis of the density", "program": "our DFT code", "known_error": "In our tests on over 100 crystals, our DFT code's and VASP's mean charges of an element differed by 0.01 e in the median, and by about 0.3 e at most, in perchlorates, where our DFT code's match a calculation with all the electrons."}, "notes": ["Sites are numbered by element in the order of the structure's list, and are given only where an element's atoms differ by 0.05 e or more.", "A Bader charge is not an oxidation state: in a salt it's usually smaller, and in an alloy it also counts how the atoms share the space.", "Our own script averages the atoms' charges, and gives any maximum of the density on a bond between two like atoms of a non-metal or metalloid to those atoms.", "Electrons between the atoms, as in an electride, count as an atom's unless the density has a maximum there.", "The values leave out spin–orbit coupling.", "The remaining notes are on the crystal's structure and ground state.", "The ground state's band edges weren't searched for again with spin–orbit coupling, so its gap with that may be too wide. The ground state's two gaps alone don't show whether spin–orbit coupling has inverted the bands."], "caution": "The crystal's structure or ground state is in some doubt; see the notes after the results.", "values": {"mean_charges_e": {"Ti": 1.52, "Sn": 0.68, "Te": -0.73}, "charges_of_unlike_sites_e": {"Te1": -0.81, "Te2": -0.75, "Te3": -0.64}, "mean_basin_volumes_Å3": {"Ti": 11.2, "Sn": 27.8, "Te": 37.5}}, "structure": {"cell": {"a": 9.984, "b": 3.991, "c": 15.214}, "sites": [["Ti", "4c", 0.1533, 0.25, 0.0461], ["Sn", "4c", 0.0512, 0.25, 0.6602], ["Te", "4c", 0.0163, 0.25, 0.8896], ["Te", "4c", 0.1749, 0.25, 0.4828], ["Te", "4c", 0.2567, 0.25, 0.2171]], "relaxed_in": "r²SCAN+rVV10", "starting_structure": "a calculated one from the Alexandria database"}, "ground_state": {"method": "r²SCAN+rVV10", "program": "our DFT code", "energy_above_hull_meV_per_atom": 40, "magnetic_order": "none"}, "notes_on_the_results": {"notes": ["The remaining notes are on the crystal's structure and ground state.", "The ground state's bands, in r²SCAN+rVV10, touch or overlap only slightly, and that functional can close a real gap."]}, "run_times": {"this_property": ["Our DFT code, r²SCAN+rVV10 single point with Bader charges (20 atoms, 168 k-points): 58 s on 16 vCPUs (Intel Xeon)."]}}